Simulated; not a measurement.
{"formula": "BaCaTiF7", "space_group": "P2_1/c", "property": "refractive index and optical absorption", "method": {"name": "r²SCAN+U by independent particles, moved to HSE06's gap, without excitons, local fields, phonons or spin–orbit coupling", "program": "dft", "known_error": "We have no test on magnets, and in our tests on 54 other crystals with direct gaps over 1.2 eV, it missed the refractive index measured below the gap by 3% on average."}, "notes": ["In a magnet one shift for all transitions is crude, and those within an ion's own shell, which colour many such crystals, are missing.", "The onsets share the error of HSE06's gap. In our tests on 44 magnetic insulators of 3d metals, HSE06 missed the measured gap, mostly an edge of absorption, by 0.7 eV on average, and was usually too wide.", "Coordinates of k are in the reciprocal axes of the conventional cell.", "The remaining notes are on the crystal's structure and ground state.", "In our tests on five chlorides and bromides, the gap in r²SCAN with a U was up to 1.5 eV too narrow. We have tested no fluoride, whose gap may be several eV too narrow.", "r²SCAN+U can choose the wrong magnetic order, or give one to a crystal that really has none.", "A U can give moments to a compound with one d electron that really has none, as it does the metal SrVO₃, and VO₂, whose ions really pair."], "caution": "Some of these results are doubtful; see the notes after them.", "values": {"refractive_index_at_long_wavelengths": 1.52, "electronic_permittivity": 2.32, "refractive_index_at_589_nm": 1.53, "refractive_index_at_589_nm_by_polarisation": {"at 26° from a": 1.52, "along b": 1.53, "at 28° from c": 1.54}, "birefringence_at_long_wavelengths": 0.025, "birefringence_at_589_nm": 0.026, "abbe_number": 79, "onset_of_direct_absorption_at_1_per_μm_eV": 7.32, "onset_above_band_gap_eV": 3.87, "onset_of_direct_absorption_at_10_per_μm_eV": 8.41, "direct_absorption_at_589_nm_per_μm": 0, "efficiency_of_an_ideal_solar_cell_0.5_μm_thick_by_direct_absorption_percent": 0.1}, "structure": {"cell": {"a": 5.663, "b": 10.904, "c": 9.412, "beta": 91.87}, "sites": [["Ba", "4e", 0.223, 0.1561, 0.473], ["Ca", "4e", 0.2129, 0.5696, 0.3648], ["Ti", "4e", 0.3043, 0.6561, 0.7085], ["F", "4e", 0.0157, 0.7454, 0.7743], ["F", "4e", 0.0991, 0.5162, 0.1456], ["F", "4e", 0.1499, -0.0126, 0.1084], ["F", "4e", 0.2231, 0.7368, 0.5284], ["F", "4e", 0.4049, 0.1093, 0.8979], ["F", "4e", 0.4082, 0.5572, 0.8641], ["F", "4e", 0.4918, 0.698, 0.2765]], "relaxed_in": "r²SCAN+U (U = 1.4 eV on Ti)", "starting_structure": "a calculated one from the Materials Project"}, "ground_state": {"method": "r²SCAN+U", "program": "dft", "energy_above_hull_meV_per_atom": 25, "magnetic_order": "ferromagnetic", "kind_of_order_is_decided_in_this_method": false}, "notes_on_the_results": {"notes": ["Every transition is moved up by 1.28 eV, which makes the least direct gap 3.45 eV, as in HSE06. That is also its band gap.", "The transition across r²SCAN+U's least direct gap, at the zone-boundary point k = (0.5, 0, 0), is forbidden or nearly so: its Kane energy 2|p|²/m is under 0.01 eV. No transition at that point up to 3.0 eV higher has a mean Kane energy of 1 eV.", "Direct absorption that is under 1 per μm, but can still matter in a thick piece, begins at the least direct gap of 3.45 eV.", "Some polarisation reaches 1 per μm at 6.95 eV, but from 7.05 to 7.29 eV none does, and only at 7.39 eV do they all. The first polarisation lies nearly perpendicular to the bc plane and the last at 5° from c, 88° apart. In between, the strongest absorption falls back to 0.62 per μm, at 7.15 eV.", "Up to 10 eV, the mean ε₂, smoothed by 0.1 eV, has a peak of 0.92 at 9.3 eV.", "A weaker band lies below the main absorption, and the onset at 1 per μm may be either's.", "The remaining notes are on the crystal's structure and ground state.", "The crystal's relaxation moved far from the starting structure.", "The magnetic order is undecided, since the lowest states are too close to rank with confidence."]}, "run_times": {"this_property": ["HSE06 single point with band energies (40 atoms, 12 k-points, bands at 6 k-points, spin-polarised): 75 s on 32 vCPUs (AMD EPYC).", "r²SCAN+U single point with independent-particle optics (40 atoms, 64 k-points, 347 bands, k·p interpolation between the k-points, spin-polarised): 4.0 min on 16 vCPUs (AMD EPYC).", "r²SCAN+U single point with independent-particle optics (40 atoms, 64 k-points, 1 k-point for the optics, 117 empty bands, spin-polarised): 2.5 min on 16 vCPUs (AMD EPYC).", "Together these used 2.4 vCPU-hours."]}}